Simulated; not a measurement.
{"film": "Ru", "face": "Ru(0001)", "precursor": "Ru(dmpd)2", "co_reactants": ["NH3", "H2"], "abbreviations": {"dmpd": "2,4-dimethylpentadienyl, C7H11", "Hdmpd": "2,4-dimethyl-1,3-pentadiene, C7H12"}, "about": "A calculated cycle of thermal atomic layer deposition (ALD), in growth on one face of the film itself, so it says nothing of nucleation on another material. Its values are calculated, and use a measurement only where they say so. The precursor and the process may never have been tried, and volatility wasn't calculated. * marks an adsorbed species, (g) a gas and (s) a solid. Formulas show which atoms are joined, and no multiple bonds.", "caveat": "In rev-vdW-DF2's tests of this slab with Cl, CO and an adatom, a finer k-mesh than the energies' moved an energy of adsorption by up to 0.01 eV (0.5%), a wider cell (where the site was the same) by 0.01 eV (0.6%), and more held layers by 0.07 eV (3.3%), where the percentages are of those energies' mean size.", "series": ["Thermal ALD on Ru(0001) with NH3 and then H2, in which the metal's precursor changes", "Thermal ALD on Ru(0001) from Ru(dmpd)2, in which the co-reactant changes", "Thermal ALD from Ru(dmpd)2 and NH3 and then H2, in which the film or its face changes"], "conditions": "Ru(dmpd)2 at 10 Pa for 2 s, then NH3 at 100 Pa for 10 s, then H2 at 100 Pa for 10 s, each followed by 5 s in vacuum.", "method": {"slab": "The slab was cut from the crystal at rev-vdW-DF2's lattice (a = 2.711, c = 4.276 Å), and is 6.4 Å thick, with its lowest 50% of atoms held.", "dft": "Plane-wave PAW DFT in our DFT code. Each adsorbed fragment and each step was calculated alone on a slab about 11 to 14 Å wide. Learned potentials proposed poses and paths, and rev-vdW-DF2 gave the structures and the adsorbates' harmonic vibrations. r²SCAN+rVV10, optB88-vdW and RPBE are single points on those. optB88-vdW is close kin to rev-vdW-DF2, so their agreement shows little. RPBE has no dispersion, and can leave a molecule unbound on those structures, which acts as a false barrier to its landing, so its kinetics means little for bulky precursors.", "network": "The steps were listed by rule: the loss of each ligand, the scissions of small fragments, chosen transfers of H and of ligands, and the ways to volatile products. A step outside that list may be faster. A metal complex or silane that any of our cycles doses is taken only in the pose in which it lands, even where a step makes it on the face. Some have a form that is lower by 0.2 to about 2 eV, so such a step can be far too slow. A larger ligand breaks down only by the one or two routes that a rough search with the learned potential PET-MAD found easiest, and takes H in one order. That choice matters: for one Ru precursor, adding other cycles' carbon fragments cut the growth 7 to 600 times, and the precursor's own deposition thousands of times.", "rates": "Harmonic transition-state theory, on the adsorbates' own modes less a saddle's lowest, with those under 50 cm⁻¹ raised to that, and ideal gases with their full entropy. There's no tunnelling, and equivalent paths count once. Diffusion and a molecule's landing in its adsorbed state are assumed to have no barrier. An atom joins or leaves a solid, with no barrier, as a bare adatom. On a flat face a lone one usually lies well above the solid, so the last ligand may leave more easily at a real step or island. A metal atom can also do so with one of the face's O, as at a kink, and in a further run with one halogen. Either can give etching, which may or may not be real. Where DFT's layers of a compound film's own elements, or of Al or Zn, gather into islands, atoms also pass straight between those and the solids, which can speed etching as well as growth, though a step's values are a lone adatom's. Other atoms first have to leave theirs.", "simulation": "Our own mean-field rate equations, with 15 sites a nm² and nothing fitted to measurements, ran from the clean face for up to 100 cycles. Residues can go on building up for thousands, so even a growth that isn't marked as still changing may later fall, or stop. By-products never return, one with a metal, Si or B but no C or H leaves no faster than its vapour pressure in that functional allows (where it isn't also a reactant, and the calculated solids and 100 Pa of O2 can make it up; RPBE's is often many powers of ten above the others', and can give false etching), and the face keeps its structure. In a cycle, residues stay on top and block the face, and a solid that their chemical potentials favour is only noted. The precursor was also run by itself, on the steps that all its cycles on this face share, and once more with its metal's carbides, nitrides, oxides and phosphides free to grow and one atomic layer of the film within reach. Any carbon of its own can also become graphite, with no barrier, in a third such run, and in no other. In those three its own O, and its N except on a nitride, are crowded as its other fragments are. No other solid has a surface of its own, so the model can miss the growth of an oxide that ends a real window. The cycles ended sooner only where they repeated exactly, or were very slow to integrate. Any others are marked as still changing if their deposit varied by over 5% plus 0.005 atoms a nm² in the last 30, unless they swing. A swing's mean can depend on the time steps. Bare foreign adatoms that are under 1e-20 a site name no solid, unless the face also holds islands of them, or bare carbon chains.", "crowding": "A fragment's binding weakens as in DFT's layers of it, or of one with the same two or more atoms other than H, and steeply beyond the densest, which a small cell can make too sharp for a large ligand. Any other, and NH3, is raised by the layer's spreading pressure times its van der Waals footprint, and if it's volatile by at most its binding. Any attraction in DFT's layers is left out, unless single atoms gather into islands. A gas with a calculated vapour pressure counts as volatile above 1e-4 Pa, a sharp switch that can itself start or stop the growth. Only this cycle's own layers lend their curves, so another cycle on this face may crowd the same fragment differently. A molecule that may lie on top of the layer takes almost no room, so one that evaporates slowly can pile up past a layer. A metal complex's saddle is raised as its reactants are, and any other by the mean of its two sides. There are no hydrogen bonds between unlike species, so NH3 and H2O are hindered too much. In 5678 of our rev-vdW-DF2 calculations of a fragment or a saddle in a layer of another, made after this rule was chosen, the mean rise was 0.52 eV, and 0.80 eV by this rule, whose mean error was 0.50 eV (77% of the rises' mean size). 40% of those layers were of O, CO, Cl or F, and 75% on pure metals. A full layer can jam, since a step's products need their whole size in it, which can give a false lack of growth. Growth can be very sensitive to those sizes: making one residue 7% smaller cut one cycle's a hundredfold, and giving fragments that differ only in H their own sizes, in place of one, moved some onsets by over 200 K, in several functionals alike. The model also assumes that H crowds only H, that bare metal atoms crowd only each other, that a co-reactant's own O, N, halogen, Si, B, Al or Zn species crowd only each other (but for O beside a halide or oxide precursor), and that all the rest crowd each other. In DFT's layers those groups do crowd each other. The assumption stands in for a real layer's defects and for reactions on top of it, so the groups' amounts can add up to more than a real face holds. One further run has a single group. Where a layer was calculated in two cells, and its lone fragment binds more strongly in the wider one than in the narrower, that gain is left out, as is any smaller repulsion."}, "checks_against_measurements": ["This model missed our pass mark against published processes (70% of each outcome right, and temperatures within 50 K, better than guessing their median and 75% in order). So did an earlier version, whose cases guided its changes. It ran at its own doses, on flat faces, and is fitted to no case, but wasn't built blind to any. Growth counted, self-limited or not, at any temperature that the paper tried, unless one foreign solid stayed favoured. The figures are rev-vdW-DF2's. Its new cases are too few for a pass. Of 6 processes that grew the metal, it grew it in 3, but all of those are just old cases with one more dose. In 6 that grew an oxide or a nitride, it grew no metal, but nothing else either. For 7 precursors, its temperatures of decomposition were a mean 219 K from the published ones (42% of the absolute temperature; +162 K with its sign), or 120 K (23%; +40 K) if their carbon can become graphite, against 85 K for guessing their median. Many of the published ones are only upper bounds, and one is disputed. On the old cases, which are no test of the changes, it grew the metal in 19 of the 24 that did (RPBE in 4, and rev-vdW-DF2 in 2 if every adsorbate crowds every other), and wrongly in 3 of the 11 that didn't. It was off by 78 K (16%; +58 K) in 18 lowest reported temperatures of growth, against 47 K for guessing, and by 267 K (50%; +255 K) in 8 of decomposition, or 126 K (24%; +37 K) with graphite, against 86 K. Temperatures outside 50 to 650 °C count as those ends, and without graphite 9 of the 15 precursors didn't decompose below 650 °C. Most of the processes that grew the metal burn the ligands of Ru, Rh or Ir, and none confirms the model's growth from a chloride, or of a silicide or an aluminide.", "Against the tabulated enthalpies of 26 whole reactions of 12 precursors (halides, carbonyls and RuO₄), for each molecule of precursor, the mean absolute error was 1.57 eV (47% of the mean size) in rev-vdW-DF2, 1.59 (47%) in r²SCAN+rVV10, 1.94 (57%) in optB88-vdW and 1.76 (52%) in RPBE. Every one was too far uphill in every method, so the methods' spread doesn't show this error. VASP repeated three of them in all but RPBE, and was a further 0.05 to 0.36 eV uphill (2% to 13% of the error). In rev-vdW-DF2, 93 differences between them of over 0.3 eV (5.1 on average) were 15% off, and 95% had the right sign. So rev-vdW-DF2 missed our pass mark (0.5 eV and 15%). For 3 that burn two precursors' ligands, the mean absolute error was 5.53 eV (8.9% of the mean size) in rev-vdW-DF2, 4.46 (7.1%) in r²SCAN+rVV10, 5.67 (9.1%) in optB88-vdW and 4.88 (7.8%) in RPBE. So rev-vdW-DF2 missed our pass mark (the same).", "Against 15 barriers of small molecules on Ru, Rh, Ir and NiAl, derived from measurements (three are those of functionals that match molecular beams, one of them RPBE), the mean absolute error was 0.41 eV (46% of the mean size) in rev-vdW-DF2, 0.50 (55%) in r²SCAN+rVV10, 0.35 (39%) in optB88-vdW and 0.16 (18%) in RPBE. On average rev-vdW-DF2 put the 7 from the gas 0.56 eV (77%) too low, the 5 splittings on the surface 0.29 eV (31%) too low and the 3 recombinations 0.28 eV (22%) too high. In rev-vdW-DF2, 29 differences between them of over 0.2 eV (0.87 on average) were 58% off, and 86% had the right sign. So rev-vdW-DF2 missed our pass mark (0.2 eV and 25%, with differences under 50% off and 85% right in sign). RPBE met it. Trends between faces are barely tested. No measured case had a halogen, a precursor or a large ligand, or was on Mo or a silicide.", "Against 9 binding energies of H, O and small molecules on Ru, Rh and Ir, derived from measurements, the mean absolute error was 0.33 eV (29% of the mean size) in rev-vdW-DF2, 0.49 (43%) in r²SCAN+rVV10, 0.33 (29%) in optB88-vdW and 0.29 (25%) in RPBE. In rev-vdW-DF2, all of them were too strong. RPBE's error is mostly that of NH₃ and two alkanes, which it binds too weakly or not at all. In rev-vdW-DF2, 7 differences between them of over 0.2 eV (0.61 on average) were 25% off, and 100% had the right sign. So rev-vdW-DF2 missed our pass mark (0.2 eV and 25%, with differences under 50% off and 85% right in sign). Trends between faces are barely tested. No measured case had a halogen, a precursor or a large ligand, or was on Mo or a compound."], "this_network": {"fragments": 58, "steps": {"with a saddle": 78, "with an estimated top": 2}, "layers": 12}, "how_steps_are_given": "Each functional's list is the reaction energy and the barrier (electronic, in eV), and log10 of the rate constant per second at 200, 300 and 400 °C. All are for the bare face, and count from reactants that lie apart, so crowding changes them. A rate is the constant times each reactant's coverage, and a landing's is for one site at its dose's pressure. The bonds and the prefactor are rev-vdW-DF2's, and the prefactor goes with the electronic barrier at 300 °C. The lists of fastest steps rank only scissions, chosen transfers and desorption, and not additions or most other reverse steps, which may be faster.", "cycle": {"simulation": "rev-vdW-DF2's at 400 °C", "outcome": "self-limited growth", "its last cycle's balance for each Ru atom, to two figures, without traces but with side reactions, which an endless supply of gas can make huge": "Ru(dmpd)2(g) + 14 NH3(g) → Ru(s) + 0.35 C2H2(g) + 13 HCN(g) + 25 H2(g) + 0.33 N2(g)", "route": "One closed route along that cycle's net flows, for one unit of Ru. Others run beside it, so its net reaction needn't be the balance. On balance this route takes up no H2.", "net": {"reaction": "Ru(dmpd)2(g) + 14 NH3(g) → Ru(s) + 14 HCN(g) + 25 H2(g)", "electronic energy, and free energy at 200, 300 and 400 °C with each gas at 1 bar, in eV": {"rev-vdW-DF2": [30.91, 9.79, 6.58, 3.31], "r²SCAN+rVV10": [34.57, 13.46, 10.24, 6.97], "optB88-vdW": [29.41, 8.29, 5.08, 1.81], "RPBE": [28.58, 7.46, 4.25, 0.97]}, "agreement": "The functionals agree on the sign at 300 °C, where they differ by up to 5.99 eV, or 92% of its mean size.", "by_other_methods": {"about": "Enthalpy at 298 K, partly from measurement. The gases and the solid's free atoms are in each method, in Gaussians, with rev-vdW-DF2's vibrations. The atoms condense by their elements' measured enthalpies of sublimation (CRC Handbook, 2000), and a compound forms from its elements in rev-vdW-DF2. It has no spin–orbit coupling, whose lowering of a heavy atom would put deposition further downhill. No rate or simulation uses it. Against the tabulated enthalpies of 12 reductions of gaseous halides and oxides by H₂, the mean absolute error was 0.46 eV (20% of the mean size) in ωB97M-V, 0.55 (23%) in ωB97M(2) and 0.35 (15%) in CCSD(T). So ωB97M-V missed our pass mark (0.5 eV and 15%). On the 26 reactions by which the slabs' methods were checked, the mean absolute error was 0.72 eV (21% of the mean size) in ωB97M-V, 0.85 (25%) in ωB97M(2) and 0.32 (9.4%) in CCSD(T). On the 3 that burn ligands, the mean absolute error was 1.68 eV (2.7% of the mean size) in ωB97M-V, 1.68 (2.7%) in ωB97M(2) and 0.32 (2.1%) in CCSD(T) (on the 1 that gave a value). No scored case had Rh or Ir.", "enthalpy_at_25_°C_eV": {"CCSD(T)": 24.31, "ωB97M-V": 25.85, "ωB97M(2)": 25.44}}}, "doses": [{"dose": "Ru(dmpd)2", "sum": "Ru(dmpd)2(g) → Ru(s) + 2 CH3C(C)C* + 8 H2(g) + 3 C2*", "steps": [{"step": "Ru(dmpd)2(g) → Ru(dmpd)2*", "rev-vdW-DF2": [-1.45, 0.0, 3.7, 3.6, 3.6], "r²SCAN+rVV10": [-1.95, 0.0, 3.7, 3.6, 3.6], "optB88-vdW": [-1.42, 0.0, 3.7, 3.6, 3.6], "RPBE": [0.96, 0.96, -10.4, -8.7, -7.5]}, {"step": "Ru(dmpd)2* → Ru(CH3C(CH)CHC(CH2)CH3)(dmpd)* + H*", "rev-vdW-DF2": [-3.03, 0.23, 12.1, 12.3, 12.5], "r²SCAN+rVV10": [-3.22, 0.25, 11.9, 12.1, 12.3], "optB88-vdW": [-2.74, 0.29, 11.5, 11.8, 12.0], "RPBE": [-1.81, 0.35, 10.8, 11.2, 11.6], "bonds_at_the_saddle": "C–H 1.54 Å", "log10_prefactor": 14.3}, {"step": "Ru(CH3C(CH)CHC(CH2)CH3)(dmpd)* → Ru(dmpd)* + CH3C(CH)CHC(CH2)CH3*", "rev-vdW-DF2": [-0.43, 0.51, 8.1, 9.1, 9.9], "r²SCAN+rVV10": [-0.57, 0.46, 8.6, 9.5, 10.2], "optB88-vdW": [-0.37, 0.45, 8.7, 9.7, 10.3], "RPBE": [-0.68, 0.3, 10.3, 11.0, 11.4], "bonds_at_the_saddle": "Ru–C 2.62 Å", "log10_prefactor": 13.6}, {"step": "Ru(dmpd)* → Ru(CH3C(CH)CHC(CH2)CH3)* + H*", "rev-vdW-DF2": [-0.36, 0.4, 10.2, 10.7, 11.1], "r²SCAN+rVV10": [-0.34, 0.42, 10.0, 10.6, 11.0], "optB88-vdW": [-0.3, 0.48, 9.3, 10.0, 10.5], "RPBE": [-0.18, 0.68, 7.2, 8.3, 9.0], "bonds_at_the_saddle": "C–H 1.57 Å", "log10_prefactor": 14.2}, {"step": "Ru(CH3C(CH)CHC(CH2)CH3)* → Ru* + CH3C(CH)CHC(CH2)CH3*", "rev-vdW-DF2": [-0.43, 0.49, 7.2, 8.1, 8.7], "r²SCAN+rVV10": [-0.49, 0.53, 6.8, 7.7, 8.4], "optB88-vdW": [-0.3, 0.52, 6.9, 7.8, 8.5], "RPBE": [-0.19, 0.71, 4.9, 6.1, 7.1], "bonds_at_the_saddle": "Ru–C 3.18 Å", "log10_prefactor": 12.4}, {"step": "CH3C(CH)CHC(CH2)CH3* → CH3C(C)CHC(CH2)CH3* + H*", "times": "2", "rev-vdW-DF2": [-0.42, 0.18, 12.1, 12.3, 12.5], "r²SCAN+rVV10": [-0.47, 0.18, 12.1, 12.4, 12.5], "optB88-vdW": [-0.4, 0.21, 11.8, 12.1, 12.3], "RPBE": [-0.41, 0.2, 11.9, 12.2, 12.4], "bonds_at_the_saddle": "C–H 1.56 Å", "log10_prefactor": 13.9}, {"step": "CH3C(C)CHC(CH2)CH3* → CH3C(C)CHC(CH)CH3* + H*", "times": "2", "rev-vdW-DF2": [-0.51, 0.31, 10.9, 11.3, 11.6], "r²SCAN+rVV10": [-0.6, 0.26, 11.5, 11.8, 12.0], "optB88-vdW": [-0.42, 0.4, 10.0, 10.6, 11.0], "RPBE": [-0.48, 0.34, 10.6, 11.1, 11.4], "bonds_at_the_saddle": "C–H 1.48 Å", "log10_prefactor": 14.0}, {"step": "CH3C(C)CHC(CH)CH3* → CH3C(C)CHC(C)CH3* + H*", "times": "2", "rev-vdW-DF2": [-0.4, 0.16, 12.3, 12.5, 12.6], "r²SCAN+rVV10": [-0.44, 0.16, 12.4, 12.6, 12.7], "optB88-vdW": [-0.39, 0.19, 12.1, 12.3, 12.5], "RPBE": [-0.4, 0.17, 12.2, 12.4, 12.6], "bonds_at_the_saddle": "C–H 1.56 Å", "log10_prefactor": 13.9}, {"step": "CH3C(C)CHC(C)CH3* → CH3C(C)CH* + CH3CC*", "times": "2", "rev-vdW-DF2": [0.49, 1.47, -1.6, 1.1, 2.9], "r²SCAN+rVV10": [0.43, 1.51, -2.0, 0.7, 2.6], "optB88-vdW": [0.57, 1.55, -2.4, 0.4, 2.4], "RPBE": [0.4, 1.47, -1.5, 1.1, 2.9], "bonds_at_the_saddle": "C–C 2.09 Å", "log10_prefactor": 14.0}, {"step": "CH3C(C)CH* → CH3C(C)C* + H*", "times": "2", "rev-vdW-DF2": [0.07, 0.63, 7.6, 8.6, 9.3], "r²SCAN+rVV10": [0.05, 0.65, 7.5, 8.5, 9.2], "optB88-vdW": [0.16, 0.71, 6.8, 7.9, 8.7], "RPBE": [0.14, 0.7, 6.9, 8.0, 8.7], "bonds_at_the_saddle": "C–H 1.66 Å", "log10_prefactor": 14.2}, {"step": "CH3CC* → CH3C* + C*", "times": "2", "rev-vdW-DF2": [-0.33, 0.95, 3.1, 4.8, 6.0], "r²SCAN+rVV10": [-0.43, 0.98, 2.9, 4.6, 5.9], "optB88-vdW": [-0.35, 0.95, 3.2, 4.9, 6.1], "RPBE": [-0.28, 0.96, 3.0, 4.7, 5.9], "bonds_at_the_saddle": "C–C 2.07 Å", "log10_prefactor": 13.2}, {"step": "CH3C* → CH2C* + H*", "times": "2", "rev-vdW-DF2": [-0.1, 0.47, 8.3, 8.9, 9.4], "r²SCAN+rVV10": [-0.18, 0.42, 8.8, 9.3, 9.8], "optB88-vdW": [-0.01, 0.56, 7.3, 8.1, 8.7], "RPBE": [0.08, 0.64, 6.5, 7.5, 8.2], "bonds_at_the_saddle": "C–H 1.61 Å", "log10_prefactor": 13.1}, {"step": "CH2C* → CHC* + H*", "times": "2", "rev-vdW-DF2": [-0.1, 0.81, 6.2, 7.5, 8.4], "r²SCAN+rVV10": [-0.18, 0.77, 6.6, 7.8, 8.7], "optB88-vdW": [0.03, 0.94, 4.8, 6.3, 7.4], "RPBE": [0.05, 0.93, 4.9, 6.4, 7.4], "bonds_at_the_saddle": "C–H 1.48 Å", "log10_prefactor": 14.6}, {"step": "Ru* → Ru(s)", "reaction_energy_eV": {"rev-vdW-DF2": -1.34, "r²SCAN+rVV10": -1.37, "optB88-vdW": -1.26, "RPBE": -1.24}}, {"step": "CHC* → C2* + H*", "times": "3", "rev-vdW-DF2": [0.48, 1.31, 0.7, 2.9, 4.5], "r²SCAN+rVV10": [0.42, 1.31, 0.7, 2.9, 4.5], "optB88-vdW": [0.52, 1.35, 0.3, 2.6, 4.2], "RPBE": [0.55, 1.37, 0.0, 2.4, 4.0], "bonds_at_the_saddle": "C–H 1.60 Å", "log10_prefactor": 14.4}, {"step": "C* + H* → CH*", "rev-vdW-DF2": [-0.05, 0.79, 4.9, 6.4, 7.5], "r²SCAN+rVV10": [0.04, 0.86, 4.2, 5.8, 7.0], "optB88-vdW": [-0.11, 0.79, 5.0, 6.4, 7.5], "RPBE": [-0.12, 0.78, 5.1, 6.6, 7.6], "bonds_at_the_saddle": "C–H 1.62 Å", "log10_prefactor": 13.4}, {"step": "CH* + C* → CHC*", "rev-vdW-DF2": [0.3, 1.35, -1.4, 1.1, 2.9], "r²SCAN+rVV10": [0.41, 1.48, -2.8, 0.0, 1.9], "optB88-vdW": [0.32, 1.36, -1.5, 1.1, 2.8], "RPBE": [0.26, 1.31, -0.9, 1.5, 3.2], "bonds_at_the_saddle": "C–C 2.12 Å", "log10_prefactor": 13.0}, {"step": "2 H* → H2*, with no saddle by assumption", "times": "8", "note": "Many starts of H2* fell apart as they relaxed on the learned potential PET-MAD, so the simulation lets it split and rejoin with no saddle, beside any path that has one. DFT didn't test that.", "reaction_energy_eV": {"rev-vdW-DF2": 0.71, "r²SCAN+rVV10": 0.77, "optB88-vdW": 0.67, "RPBE": 0.66}}, {"step": "H2* → H2(g)", "times": "8", "rev-vdW-DF2": [0.52, 0.52, 9.1, 9.9, 10.5], "r²SCAN+rVV10": [0.69, 0.69, 7.3, 8.5, 9.3], "optB88-vdW": [0.44, 0.44, 9.9, 10.6, 11.1], "RPBE": [0.28, 0.28, 11.6, 12.0, 12.3], "log10_prefactor": 14.5}]}, {"dose": "NH3", "sum": "2 CH3C(C)C* + 14 NH3(g) + 3 C2* → 14 HCN(g) + 17 H2(g)", "steps": [{"step": "CH3C(C)C* → CH3CC* + C*", "times": "2", "rev-vdW-DF2": [-0.26, 0.82, 5.0, 6.5, 7.6], "r²SCAN+rVV10": [-0.4, 0.82, 5.1, 6.6, 7.6], "optB88-vdW": [-0.23, 0.82, 5.0, 6.5, 7.6], "RPBE": [-0.21, 0.84, 4.9, 6.4, 7.5], "bonds_at_the_saddle": "C–C 2.05 Å", "log10_prefactor": 13.8}, {"step": "CH3CC* → CH3C* + C*", "times": "2", "values": "as above"}, {"step": "CH3C* → CH2C* + H*", "times": "2", "values": "as above"}, {"step": "CH2C* → CHC* + H*", "times": "2", "values": "as above"}, {"step": "NH3(g) → NH3*", "times": "14", "rev-vdW-DF2": [-1.19, 0.0, 5.3, 5.2, 5.2], "r²SCAN+rVV10": [-1.3, 0.0, 5.3, 5.2, 5.2], "optB88-vdW": [-1.17, 0.0, 5.3, 5.2, 5.2], "RPBE": [-0.64, 0.0, 5.3, 5.2, 5.2]}, {"step": "NH3* → NH2* + H*", "times": "14", "rev-vdW-DF2": [-0.18, 1.21, 1.0, 3.0, 4.4], "r²SCAN+rVV10": [-0.24, 1.24, 0.7, 2.8, 4.2], "optB88-vdW": [-0.12, 1.27, 0.4, 2.5, 3.9], "RPBE": [-0.01, 1.36, -0.6, 1.7, 3.2], "bonds_at_the_saddle": "N–H 1.42 Å", "log10_prefactor": 13.7}, {"step": "NH2* → NH* + H*", "times": "14", "rev-vdW-DF2": [-0.68, 0.69, 7.2, 8.2, 9.0], "r²SCAN+rVV10": [-0.77, 0.69, 7.2, 8.2, 9.0], "optB88-vdW": [-0.62, 0.75, 6.6, 7.7, 8.5], "RPBE": [-0.55, 0.79, 6.1, 7.3, 8.2], "bonds_at_the_saddle": "N–H 1.36 Å", "log10_prefactor": 14.3}, {"step": "NH* → H* + N*", "times": "14", "rev-vdW-DF2": [-0.18, 1.07, 3.3, 5.1, 6.3], "r²SCAN+rVV10": [-0.25, 1.1, 3.0, 4.8, 6.1], "optB88-vdW": [-0.13, 1.12, 2.9, 4.7, 6.0], "RPBE": [-0.15, 1.09, 3.2, 5.0, 6.2], "bonds_at_the_saddle": "N–H 1.44 Å", "log10_prefactor": 14.5}, {"step": "CHC* → CH* + C*", "times": "5", "rev-vdW-DF2": [-0.3, 1.04, 2.1, 3.9, 5.3], "r²SCAN+rVV10": [-0.41, 1.07, 1.8, 3.7, 5.1], "optB88-vdW": [-0.32, 1.03, 2.2, 4.0, 5.4], "RPBE": [-0.26, 1.05, 2.0, 3.9, 5.2], "bonds_at_the_saddle": "C–C 2.12 Å", "log10_prefactor": 13.1}, {"step": "CH* → C* + H*", "times": "5", "rev-vdW-DF2": [0.05, 0.84, 5.2, 6.6, 7.6], "r²SCAN+rVV10": [-0.04, 0.82, 5.4, 6.8, 7.8], "optB88-vdW": [0.11, 0.9, 4.6, 6.1, 7.2], "RPBE": [0.12, 0.9, 4.7, 6.2, 7.2], "bonds_at_the_saddle": "C–H 1.62 Å", "log10_prefactor": 14.1}, {"step": "C2* + H* → CHC*", "times": "3", "rev-vdW-DF2": [-0.48, 0.82, 4.7, 6.3, 7.4], "r²SCAN+rVV10": [-0.42, 0.89, 4.1, 5.7, 6.9], "optB88-vdW": [-0.52, 0.83, 4.7, 6.3, 7.3], "RPBE": [-0.55, 0.82, 4.8, 6.3, 7.4], "bonds_at_the_saddle": "C–H 1.60 Å", "log10_prefactor": 13.5}, {"step": "C* + N* → CN*", "times": "14", "rev-vdW-DF2": [0.95, 2.32, -10.8, -6.6, -3.6], "r²SCAN+rVV10": [1.06, 2.52, -13.0, -8.4, -5.1], "optB88-vdW": [0.9, 2.32, -10.9, -6.6, -3.6], "RPBE": [0.79, 2.24, -10.0, -5.8, -2.9], "bonds_at_the_saddle": "C–N 1.90 Å", "log10_prefactor": 13.8}, {"step": "CN* + H* → HCN*", "times": "14", "rev-vdW-DF2": [0.1, 0.85, 4.3, 5.9, 7.0], "r²SCAN+rVV10": [0.2, 0.9, 3.7, 5.4, 6.6], "optB88-vdW": [0.11, 0.86, 4.2, 5.8, 6.9], "RPBE": [0.16, 0.84, 4.4, 6.0, 7.1], "bonds_at_the_saddle": "C–H 1.47 Å", "log10_prefactor": 13.4}, {"step": "HCN* → HCN(g)", "times": "14", "rev-vdW-DF2": [2.05, 2.05, -4.6, -0.9, 1.7], "r²SCAN+rVV10": [2.3, 2.3, -7.3, -3.1, -0.2], "optB88-vdW": [1.86, 1.86, -2.7, 0.7, 3.1], "RPBE": [1.21, 1.21, 4.3, 6.4, 8.0], "log10_prefactor": 17.1}, {"step": "2 H* → H2*, with no saddle by assumption", "times": "17", "values": "as above"}, {"step": "H2* → H2(g)", "times": "17", "values": "as above"}]}]}, "competing_reactions": {"fastest_steps_of_each_reactant_and_ligand": {"Ru(dmpd)2*": [{"step": "Ru(dmpd)2* → Ru(CH3C(CH)CHC(CH2)CH3)(dmpd)* + H*", "values": "as above"}, {"step": "Ru(dmpd)2* → Ru(dmpd)* + dmpd*", "note": "Its top isn't a converged saddle, but is held where a learned potential's was.", "rev-vdW-DF2": [-3.02, 0.3, 9.8, 10.3, 10.5], "r²SCAN+rVV10": [-3.33, 0.32, 9.7, 10.1, 10.4], "optB88-vdW": [-2.71, 0.31, 9.7, 10.1, 10.4], "RPBE": [-2.06, 0.36, 9.2, 9.7, 10.1], "log10_prefactor": 12.9}, {"step": "Ru(dmpd)2* + H* → Ru(dmpd)* + Hdmpd*", "note": "Its top isn't a converged saddle, but is held where a learned potential's was.", "rev-vdW-DF2": [-2.46, 6.2, 7.2, 7.9], "r²SCAN+rVV10": [-2.69, 0.62, 5.9, 6.9, 7.7], "optB88-vdW": [-2.31, 0.61, 6.0, 7.1, 7.8], "RPBE": [-1.69, 0.66, 5.4, 6.6, 7.4], "log10_prefactor": 12.4}, {"step": "Ru(dmpd)2* → Ru(dmpd)2(g)", "rev-vdW-DF2": [1.45, 1.45, 1.4, 4.2, 6.2], "r²SCAN+rVV10": [1.95, 1.95, -3.9, -0.2, 2.4], "optB88-vdW": [1.42, 1.42, 1.8, 4.5, 6.4], "RPBE": [-0.96, 0.0, 13.0, 13.1, 13.1], "log10_prefactor": 17.0}], "NH3*": [{"step": "NH3* → NH3(g)", "rev-vdW-DF2": [1.19, 1.19, 3.7, 5.6, 7.0], "r²SCAN+rVV10": [1.3, 1.3, 2.4, 4.6, 6.1], "optB88-vdW": [1.17, 1.17, 3.9, 5.8, 7.2], "RPBE": [0.64, 0.64, 9.5, 10.4, 11.1], "log10_prefactor": 16.1}, {"step": "NH3* → NH2* + H*", "values": "as above"}, {"step": "NH3* + N* → NH2* + NH*", "rev-vdW-DF2": [0.0, 1.21, 0.8, 2.8, 4.2], "r²SCAN+rVV10": [0.01, 1.29, 0.1, 2.2, 3.6], "optB88-vdW": [0.01, 1.22, 0.8, 2.8, 4.2], "RPBE": [0.14, 1.29, 0.0, 2.1, 3.6], "bonds_at_the_saddle": "N–H 1.17 Å, N–H 1.58 Å", "log10_prefactor": 13.5}], "H2*": [{"step": "H2* → 2 H*", "rev-vdW-DF2": [-0.71, 0.04, 13.0, 13.1, 13.1], "r²SCAN+rVV10": [-0.77, 0.02, 13.0, 13.1, 13.1], "optB88-vdW": [-0.67, 0.05, 13.0, 13.1, 13.1], "RPBE": [-0.66, 0.04, 13.0, 13.1, 13.1], "bonds_at_the_saddle": "H–H 1.18 Å", "log10_prefactor": 13.4}, {"step": "H2* → H2(g)", "values": "as above"}], "dmpd*": [{"step": "dmpd* → CH3C(CH)CHC(CH2)CH3* + H*", "rev-vdW-DF2": [-0.44, 0.32, 10.8, 11.2, 11.5], "r²SCAN+rVV10": [-0.46, 0.3, 11.1, 11.5, 11.7], "optB88-vdW": [-0.41, 0.39, 10.1, 10.6, 11.0], "RPBE": [-0.43, 0.35, 10.5, 11.0, 11.3], "bonds_at_the_saddle": "C–H 1.56 Å", "log10_prefactor": 14.1}]}, "the_precursor_alone": {"about": "One dose and purge of the precursor on the clean face at 400 °C, in rev-vdW-DF2's simulation.", "gases_given_off_less_taken_up_per_nm2": {"H2(g)": 9.4, "Ru(dmpd)2(g)": -1.1, "C2H2(g)": 0.33}, "left_on_each_nm2": {"C2*": 4.6, "CH3C(C)C*": 0.98, "CHC*": 0.29, "CH*": 0.24}, "one_of_its_routes": "Ru(dmpd)2(g) → Ru(s) + 2 CH3C(C)C* + 8 H2(g) + 3 C2*", "steps": [{"step": "Ru(dmpd)2(g) → Ru(dmpd)2*", "values": "as above"}, {"step": "Ru(dmpd)2* → Ru(CH3C(CH)CHC(CH2)CH3)(dmpd)* + H*", "values": "as above"}, {"step": "Ru(CH3C(CH)CHC(CH2)CH3)(dmpd)* → Ru(dmpd)* + CH3C(CH)CHC(CH2)CH3*", "values": "as above"}, {"step": "Ru(dmpd)* → Ru(CH3C(CH)CHC(CH2)CH3)* + H*", "values": "as above"}, {"step": "Ru(CH3C(CH)CHC(CH2)CH3)* → Ru* + CH3C(CH)CHC(CH2)CH3*", "values": "as above"}, {"step": "CH3C(CH)CHC(CH2)CH3* → CH3C(C)CHC(CH2)CH3* + H*", "times": "2", "values": "as above"}, {"step": "CH3C(C)CHC(CH2)CH3* → CH3C(C)CHC(CH)CH3* + H*", "times": "2", "values": "as above"}, {"step": "CH3C(C)CHC(CH)CH3* → CH3C(C)CHC(C)CH3* + H*", "times": "2", "values": "as above"}, {"step": "CH3C(C)CHC(C)CH3* → CH3C(C)CH* + CH3CC*", "times": "2", "values": "as above"}, {"step": "CH3C(C)CH* → CH3C(C)C* + H*", "times": "2", "values": "as above"}, {"step": "CH3CC* → CH3C* + C*", "times": "2", "values": "as above"}, {"step": "CH3C* → CH2C* + H*", "times": "2", "values": "as above"}, {"step": "CH2C* → CHC* + H*", "times": "2", "values": "as above"}, {"step": "Ru* → Ru(s)", "values": "as above"}, {"step": "CHC* → C2* + H*", "times": "3", "values": "as above"}, {"step": "C* + H* → CH*", "values": "as above"}, {"step": "CH* + C* → CHC*", "values": "as above"}, {"step": "2 H* → H2*, with no saddle by assumption", "times": "8", "values": "as above"}, {"step": "H2* → H2(g)", "times": "8", "values": "as above"}]}, "by_thermodynamics": {"about": "Each reactant's most favourable overall reaction by itself or with the film, whatever its rate, among the calculated solids and this network's gases, by rev-vdW-DF2's free energy at 300 °C.", "Ru(dmpd)2": {"reaction": "Ru(dmpd)2(g) → Ru(s) + 17/2 C(s) + 11/2 CH4(g)", "electronic energy, and free energy at 200, 300 and 400 °C with each gas at 1 bar, in eV": {"rev-vdW-DF2": [-5.66, -8.75, -9.32, -9.88], "r²SCAN+rVV10": [-5.77, -8.85, -9.43, -9.98], "optB88-vdW": [-5.76, -8.85, -9.42, -9.97], "RPBE": [-5.35, -8.43, -9.01, -9.56]}, "agreement": "The functionals agree on the sign at 300 °C, where they differ by up to 0.42 eV, or 5% of its mean size."}, "NH3": {"reaction": "NH3(g) → 3/2 H2(g) + 1/2 N2(g)", "electronic energy, and free energy at 200, 300 and 400 °C with each gas at 1 bar, in eV": {"rev-vdW-DF2": [0.84, -0.01, -0.12, -0.24], "r²SCAN+rVV10": [0.99, 0.14, 0.03, -0.09], "optB88-vdW": [0.77, -0.08, -0.19, -0.31], "RPBE": [0.8, -0.05, -0.16, -0.28]}, "agreement": "The functionals disagree on the sign at 300 °C, where they differ by up to 0.22 eV, or 176% of its mean size."}, "H2": "none"}, "decomposition_in_the_gas": {"method": "Single points in Gaussian bases in our DFT code, on PBE0-D3(BJ) structures, for the single steps that a search with the learned potential OrbMol-v2 found likeliest. Saddles have transition-state theory's rates, and bonds that break without one a ceiling, from rejoining at every collision. The rates are for 10 Pa of the vapour in 100 Pa of N2, and are forward ones alone, so less is lost where the products rejoin. Surfaces, chains and routes of several steps aren't counted, and can be far faster. Against 5 measured rates of silanes' and aluminium alkyls' eliminations at high pressure, the rates were off by a mean factor of 18.1 in ωB97M-V, 19.8 in PBE0-D3(BJ) and 86.0 in r²SCAN-D4. As free-energy barriers, in ωB97M-V, 8 differences between them of over 0.2 eV (0.68 on average) were 29% off, and 100% had the right sign. So ωB97M-V missed our pass mark (tenfold, with differences under 50% off and 85% right in sign). No transition metal's rate was checked, nor the slowing at low pressure. These rates aren't in the simulation.", "Ru(dmpd)2": {"fastest_at_400_°C": "Ru(dmpd)2 → Ru(CH3C(CH2)CHC(CH2)CH2) + Hdmpd", "log10 of a ceiling on the calculated channels' forward rate per second at 200, 300 and 400 °C": {"ωB97M-V": [-21.6, -14.0, -8.7], "PBE0-D3(BJ)": [-21.3, -13.8, -8.5], "r²SCAN-D4": [-21.9, -14.2, -8.9], "ωB97M(2)": [-26.0, -18.2, -12.5], "CCSD(T)": [-24.2, -16.2, -10.5]}}, "NH3": {"fastest_at_400_°C": "NH3 → NH2 + H", "log10 of a ceiling on the calculated channels' forward rate per second at 200, 300 and 400 °C": {"ωB97M-V": [-38.2, -29.6, -23.6], "PBE0-D3(BJ)": [-36.8, -28.6, -22.7], "r²SCAN-D4": [-36.3, -28.1, -22.3], "ωB97M(2)": [-38.4, -29.8, -23.8], "CCSD(T)": [-37.9, -29.4, -23.5]}}, "H2": {"fastest_at_400_°C": "H2 → 2 H", "log10 of a ceiling on the calculated channels' forward rate per second at 200, 300 and 400 °C": {"ωB97M-V": [-39.8, -31.6, -25.8], "PBE0-D3(BJ)": [-38.0, -30.1, -24.5], "r²SCAN-D4": [-39.4, -31.3, -25.6], "ωB97M(2)": [-39.8, -31.6, -25.8], "CCSD(T)": [-40.2, -31.9, -26.1]}}}}, "simulated_growth": {"about": "Simulated every 25 °C. Growth is the metal's atoms a nm² in the last cycle, and counts from 0.15. It's unlimited, as in chemical vapour deposition, if it's over 30 or if a dose of the precursor by itself still deposits over a quarter as much after 200 to 1,900 s of it, on the shared steps, which lack any traps or routes that this cycle's add. That deposit may then still be changing, by tenfold or more. What one reactant deposits otherwise is named at about that share, and etching is a net loss of the metal. Such rates assume an endless supply of gas. Self-limited growth needn't be saturated, since the cycle may clear the residues that stop a reactant by itself. A window is where growth is self-limited, the metal's share of the deposit is within 9 at.% of the film's, the precursor doesn't go on depositing with its residues, and no foreign solid is named. One is named only if it's favoured at the end of every dose (in unlimited growth, of the precursor's), among the elements and the incomplete set of compounds, nearly all binary, that were calculated. The face also has to hold over one atom a nm² of each of its foreign elements, even if only in whole ligands, so a solid may be favoured within a window too. Of several, the one that gains most for each of its atoms is named, though another may be more stable. All four functionals put every checked deposition from a halide, a carbonyl or RuO4 too far uphill, by about half of its enthalpy's mean size, so a lack of growth, or etching, may be false even where they agree.", "doubt": "The precursor's carbon has no sink in the model's main runs, so any that stays shuts the face, and limits the growth by assumption. A lack of deposition by the precursor alone, or a window's upper end, is therefore no sign that it's stable. In the other limit, if its carbon can also become graphite with no barrier, which may be too easy, the precursor alone first goes on depositing at 200 °C in rev-vdW-DF2. Only bare C atoms and chains become graphite, so any other fragments can jam the face, and delay that by over 100 K. Whether rev-vdW-DF2 has a window rests on which adsorbates are assumed to crowd each other.", "rev-vdW-DF2": {"outcomes": {"50 °C": "no growth of Ru", "75 to 175 °C": "no growth of Ru, with solid C favoured", "200 to 375 °C": "self-limited growth, with solid C favoured", "400 to 650 °C": "self-limited growth"}, "°C": [100, 150, 200, 250, 300, 350, 400], "Ru in a cycle": [0.059, 0.035, 0.23, 0.38, 0.52, 0.67, 1.0], "Ru from the precursor alone, with no sink for its carbon": [0, 0, 0, 0, 0, 0, 0], "Ru from the precursor alone, if its residues can form solids, and its carbon graphite, with no barrier": [0, 0, 1.3, 1.7, 190, 1700, 8800], "still_changing_in_the_last_cycle": "125 °C", "C left in broken ligands by its first dose": [18, 18, 17, 17, 17, 16, 14], "at_175_°C_where_the_cycles_give_no_growth": {"left_on_each_nm2": {"N*": 7.1, "CH*": 4.1, "CH3C(C)C*": 2.3, "CHC*": 0.34}, "most_limiting_step": "CH3CC* + C* → CH3C(C)C*, in the dose and purge of Ru(dmpd)2. Its barrier on the bare face is 1.08 eV. Made ten times faster both ways, it raises the growth a few cycles later from 0.11 to 0.19, the most of 21 tried that pile up no residue. Over the last 20 of 200 more cycles the mean growth is 0.19 with that haste, and 0.11 without."}}, "r²SCAN+rVV10": {"outcomes": {"50 to 75 °C": "no growth of Ru", "100 to 200 °C": "no growth of Ru, with solid C favoured", "225 to 275 °C": "self-limited growth, with solid C favoured", "300 to 650 °C": "self-limited growth"}, "°C": [100, 150, 200, 250, 300, 350, 400], "Ru in a cycle": [0.058, 0.022, 0.097, 0.54, 0.95, 1.0, 0.98], "Ru from the precursor alone, with no sink for its carbon": [0, 0, 0, 0, 0, 0, 0], "Ru from the precursor alone, if its residues can form solids, and its carbon graphite, with no barrier": [0, 0, 0, 1.4, 1.8, 120, 2100], "C left in broken ligands by its first dose": [18, 18, 17, 17, 17, 17, 16], "at_200_°C_where_the_cycles_give_no_growth": {"left_on_each_nm2": {"N*": 6.4, "CH*": 2.4, "CH3C(C)C*": 2.1, "H*": 1.9}, "most_limiting_step": "CH3* + H* → CH4*, in the dose and purge of H2. Its barrier on the bare face is 1.28 eV. Made ten times faster both ways, it raises the growth a few cycles later from 0.097 to 0.68, the most of 19 tried that pile up no residue. Over the last 20 of 200 more cycles the mean growth is 0.76 with that haste, and 0.097 without."}}, "optB88-vdW": {"outcomes": {"50 °C": "no growth of Ru", "75 to 150 °C": "no growth of Ru, with solid C favoured", "175 to 375 °C": "self-limited growth, with solid C favoured", "400 to 650 °C": "self-limited growth"}, "°C": [100, 150, 200, 250, 300, 350, 400], "Ru in a cycle": [0.011, 0.06, 0.29, 0.48, 0.74, 0.83, 1.0], "Ru from the precursor alone, with no sink for its carbon": [0, 0, 0, 0, 0, 0, 0], "Ru from the precursor alone, if its residues can form solids, and its carbon graphite, with no barrier": [0, 0, 1.1, 6.4, 69, 420, 2000], "C left in broken ligands by its first dose": [18, 18, 17, 17, 17, 15, 13], "at_150_°C_where_the_cycles_give_no_growth": {"left_on_each_nm2": {"N*": 6.7, "CH3C(C)C*": 3.0, "CH*": 1.6, "NH*": 0.54}, "most_limiting_step": "CH3CC* + C* → CH3C(C)C*, in the dose and purge of Ru(dmpd)2. Its barrier on the bare face is 1.06 eV. Made ten times faster both ways, it raises the growth a few cycles later from 0.06 to 0.14, the most of 22 tried that pile up no residue. Over the last 20 of 200 more cycles the mean growth is 0.13 with that haste, and 0.06 without."}}, "RPBE": {"outcomes": {"50 to 650 °C": "no growth of Ru"}, "°C": [100, 150, 200, 250, 300, 350, 400], "Ru in a cycle": [0, 0, 0, 0, 0, 0, 0], "Ru from the precursor alone, with no sink for its carbon": [0, 0, 0, 0, 0, 0, 0], "Ru from the precursor alone, if its residues can form solids, and its carbon graphite, with no barrier": [0, 0, 0, 0, 0, 0, 0], "C left in broken ligands by its first dose": [0, 0, 0, 0, 0, 0, 0], "at_400_°C_where_the_cycles_give_no_growth": {"left_on_each_nm2": {"N*": 4.1}, "most_limiting_step": "Ru(dmpd)2* → Ru(CH3C(CH)CHC(CH2)CH3)(dmpd)* + H*, in the dose and purge of Ru(dmpd)2. Its barrier on the bare face is 0.35 eV. Made ten times faster both ways, it raises the growth a few cycles later from 2.7e-08 to 2.2e-07, the most of 38 tried that pile up no residue. Over the last 20 of 200 more cycles the mean growth is 2.2e-07 with that haste, and 2.7e-08 without."}}, "rev-vdW-DF2, if every adsorbate crowds every other": {"50 °C": "no growth of Ru", "75 to 175 °C": "no growth of Ru, with solid C favoured", "200 to 600 °C": "self-limited growth, with solid C favoured", "625 to 650 °C": "self-limited growth"}}, "one_simulated_cycle": {"about": "Cycle 4 of rev-vdW-DF2's simulation at 400 °C, on each nm². Only the largest amounts are given.", "doses": [{"dose": "Ru(dmpd)2", "gases_given_off_less_taken_up": {"H2(g)": 9.3, "Ru(dmpd)2(g)": -1.0, "HCN(g)": 0.27, "C2H2(g)": 0.25}, "left_after_its_purge": {"N*": 5.1, "C2*": 4.8, "CH3C(C)C*": 0.85, "CHC*": 0.29, "CH*": 0.24}}, {"dose": "NH3", "gases_given_off_less_taken_up": {"H2(g)": 20, "NH3(g)": -16, "HCN(g)": 9.7, "N2(g)": 0.32, "C2H2(g)": 0.1}, "left_after_its_purge": {"N*": 6.8, "CN*": 3.8}}, {"dose": "H2", "gases_given_off_less_taken_up": {"H2(g)": -4.2, "HCN(g)": 3.6, "NH3(g)": 1.6, "N2(g)": 0.013, "CH4(g)": 0.011}, "left_after_its_purge": {"N*": 5.3, "C*": 0.13, "CN*": 0.072}}]}, "simulated_window_up_to_400_°C": {"rev-vdW-DF2": "400 °C", "r²SCAN+rVV10": "300 to 400 °C", "optB88-vdW": "400 °C", "RPBE": "none", "agreement": "The functionals disagree on whether there is one.", "rev-vdW-DF2, if every adsorbate crowds every other": "none", "what the precursor's own deposition leaves of each window if its carbon can also become graphite with no barrier": {"rev-vdW-DF2": "none", "r²SCAN+rVV10": "none", "optB88-vdW": "none"}, "caveat": "Within rev-vdW-DF2's window, a long dose of the precursor by itself favours solid C. It might go on decomposing on that solid, which the model can't show, so a real window may end far lower.", "solids_within_a_cycle": "At 400 °C rev-vdW-DF2 favours solid C after Ru(dmpd)2, by 1.10 eV an atom. The model keeps such atoms on top, for another dose to remove, so a real film may be less pure, or that solid.", "self-limited growth, without the window's other conditions": {"rev-vdW-DF2": "200 to 400 °C", "r²SCAN+rVV10": "225 to 400 °C", "optB88-vdW": "175 to 400 °C", "RPBE": "none"}}}